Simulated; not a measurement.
{"material": "amorphous SiO₂/largely crystalline HfO₂ with an oxide layer of 75% Li and 25% Sr", "family": "dipole layers between amorphous silica and largely crystalline hafnia", "design": {"dopant": "Sr", "codopant": "Li", "share": 75}, "added_cations_1e14_per_cm2": {"Li": 5.44, "Sr": 1.81}, "method": "Learned potentials made this structure. NEP89 quenched the two films, and PET-MAD relaxed them, and then, with every mass set to 25 u, melted the middle of the stack at 5000 K, held it at 3200 K for 4.5 ps, cooled it to 1400 K in 9 ps and then to 100 K, and relaxed it. r²SCAN at 500 eV (PAW, Γ point, dipole correction) then relaxed it for up to 12 steps, towards 0.12 eV/Å. Atoms tagged 0 stayed where the potentials put them, and those tagged 2 moved as one body. The undoped stacks' and crystalline oxides' values were calculated beforehand in the DFT code, with the same PAW files. A threshold shift is the vacuum step of a blank, which is the same stack with a layer of HfO₂, less this stack's.", "check_against_measurements": "This method missed its check: for six elements, differences between mean shifts were 0.32 V off, where 0.25 was allowed and predicting no change gives 0.44. That supports a large change's direction, and not its size. The other quantities are unchecked. No measured shift was compared for Li. Measured with Sr alone, in other stacks: the most negative of five caps of unknown dose (Kirsch et al., Applied Physics Letters, 2008), whose shifts were 0.25 to 0.6 V in size (Sivasubramani et al., VLSI Symposium 2007).", "limits": "There is no silicon channel, gate metal or fixed charge, and the layer was put at the interface by hand. The potentials have no explicit long-range electrostatics. PET-MAD's energies favour large dipoles more than r²SCAN's do, so it probably exaggerates differences between layers. The slab's free faces can set its gap. The melt's height is fixed by an assumed volume for each oxide, which the added thickness mostly repeats.", "note": "This is one small glass. Its step scatters from glass to glass by 0.6 to 1.2 V, depending on the layer, so only the mean of many is a prediction. A state's shares are as the DFT code divides it among the atoms, and another division would give other shares.", "zero_of_the_shifts": "The blank only adds HfO₂ to HfO₂, which should shift nothing, yet its vacuum step lies 0.26 ± 0.05 V from that of the stack with no layer, for an unknown cause. So the zero of these shifts is unsure by about that much, and those from the blank were mostly more negative than the measured ones.", "threshold_shift_of_all_cells_V": {"mean": -1.035, "standard_error": 0.076, "cells": 128, "mean_from_the_stack_with_no_layer": -0.77}, "r2SCAN": {"vacuum_step_hafnia_less_silica_eV": -0.364, "slab_gap_eV": 4.305, "highest_filled_state_shares": {"O": 0.93, "Si": 0.0, "Hf": 0.06, "Sr": 0.0, "Li": 0.01}, "lowest_empty_state_shares": {"O": 0.4, "Si": 0.0, "Hf": 0.59, "Sr": 0.0, "Li": 0.0}, "threshold_shift_V": -1.635, "largest_force_left_eV_per_angstrom": 0.171, "dopants": {"Li": {"effective_coordination_number": 3.1, "oxygen_bond_angstrom": 1.949, "share_of_its_oxygens_on_Si": 0.53, "share_of_its_oxygens_on_Hf": 0.47}, "Sr": {"effective_coordination_number": 5.49, "oxygen_bond_angstrom": 2.572, "share_of_its_oxygens_on_Si": 0.55, "share_of_its_oxygens_on_Hf": 0.64}}, "Si_O_Si_bridges": 44, "oxygens_on_one_Si": 8, "O_O_bonds": 0}, "HSE06_on_that_structure": {"vacuum_step_hafnia_less_silica_eV": -0.459, "slab_gap_eV": 5.342}, "structure_from_the_learned_potentials": {"cell_angstrom": [10.5, 10.5, 28.0], "elements": "O O O O Si O O Si O O O Si O O Si O O Si O O O O O O O O O O Si O Si O Si O O Si O Si O O O O Si O Si O O Si O O Si Si Si O O Si O O O O O Si Si O Si Si O Si Si Si O O O O O O O O O O O Hf Hf O Hf Hf O O O O O O O O O O O O O Hf O Hf O Hf O O O Hf O O O O Hf O O O O O Hf O Hf O Hf Hf Hf Hf Hf Hf Hf Hf O O O Hf Hf O O Hf O O O Hf O Hf Sr Li O Li Li Li Li Sr Li O O O O", "tags": "1011110101001111001100110100100110001000100101010101011100000001010010011121111122212121112221212222221212111222111122121121111121221222222211121111111111111", "positions_angstrom": [[1.015, 2.057, 9.933], [8.316, 8.392, 5.658], [6.349, 5.265, 13.538], [2.454, 3.898, 10.837], [1.453, 2.716, 11.385], [7.91, 4.205, 11.874], [6.318, 6.711, 5.479], [4.034, 3.656, 10.588], [1.421, 1.264, 5.733], [4.873, 3.666, 11.986], [6.534, 1.057, 6.158], [5.37, 5.598, 6.171], [4.8, 7.839, 11.546], [4.451, 5.021, 9.734], [8.439, 8.423, 11.618], [2.218, 1.792, 12.39], [9.181, 1.003, 5.799], [1.27, 0.757, 9.03], [7.888, 9.728, 12.409], [8.526, 1.63, 11.428], [0.269, 9.429, 5.934], [5.67, 9.144, 5.966], [7.842, 7.019, 12.245], [3.416, 7.495, 9.285], [2.613, 5.385, 7.774], [4.68, 3.561, 14.624], [7.86, 4.992, 8.335], [8.038, 2.604, 7.516], [4.798, 4.622, 13.381], [3.978, 0.631, 5.934], [2.709, 4.539, 6.39], [9.49, 5.915, 10.415], [3.648, 8.409, 10.649], [3.137, 3.019, 6.687], [5.168, 0.045, 8.231], [8.206, 8.943, 8.558], [0.994, 10.078, 10.132], [0.126, 0.5, 6.316], [1.202, 4.577, 5.797], [2.591, 0.856, 8.103], [0.037, 3.317, 12.019], [9.595, 8.329, 7.979], [6.825, 8.054, 6.24], [2.225, 8.28, 11.48], [2.78, 1.459, 6.602], [4.381, 2.198, 9.856], [8.992, 4.563, 5.996], [7.842, 5.497, 12.888], [10.44, 6.802, 6.005], [6.219, 0.586, 10.758], [10.389, 5.257, 6.478], [0.941, 9.287, 11.607], [3.793, 6.082, 8.615], [10.061, 8.397, 11.524], [9.207, 3.396, 9.763], [7.265, 0.718, 12.061], [3.939, 5.173, 5.502], [8.042, 10.459, 7.992], [7.034, 8.044, 7.869], [0.086, 0.824, 7.929], [4.993, 6.322, 7.571], [9.786, 8.22, 6.364], [7.77, 4.099, 6.986], [7.963, 8.762, 10.104], [9.235, 4.966, 9.205], [4.915, 0.619, 9.774], [6.305, 4.276, 6.327], [5.329, 0.082, 6.608], [9.051, 3.188, 11.366], [7.97, 1.132, 6.881], [10.423, 5.112, 8.113], [3.837, 10.032, 10.343], [4.006, 5.518, 16.798], [9.704, 3.727, 18.919], [5.793, 7.197, 22.467], [9.705, 7.121, 18.819], [4.647, 3.668, 18.961], [3.685, 5.686, 13.278], [4.569, 8.99, 16.909], [2.03, 7.384, 18.552], [8.555, 1.945, 20.704], [1.835, 8.942, 22.093], [4.422, 0.194, 20.994], [10.016, 9.249, 16.238], [9.669, 3.695, 20.994], [5.4, 5.437, 18.336], [5.833, 5.44, 20.511], [6.636, 1.382, 13.356], [7.578, 9.46, 17.733], [6.977, 6.739, 18.14], [8.234, 7.191, 22.519], [2.983, 0.193, 22.518], [3.306, 5.444, 20.705], [7.412, 1.597, 17.066], [0.542, 7.195, 22.465], [1.519, 4.067, 15.086], [5.793, 3.693, 22.469], [0.585, 8.941, 20.508], [2.983, 3.693, 22.521], [1.834, 5.443, 22.093], [8.234, 0.192, 22.517], [7.087, 8.942, 22.094], [2.93, 8.103, 14.844], [1.835, 1.941, 22.093], [9.274, 5.149, 16.487], [0.583, 5.444, 20.507], [2.154, 0.91, 18.494], [0.513, 8.568, 18.21], [4.56, 7.21, 18.876], [3.306, 1.944, 20.705], [8.557, 8.942, 20.704], [8.554, 5.444, 20.703], [0.178, 5.546, 15.103], [6.938, 4.12, 17.866], [0.374, 7.049, 13.784], [1.028, 6.956, 16.296], [8.234, 3.694, 22.521], [5.833, 1.935, 20.511], [1.013, 8.622, 14.826], [0.583, 1.934, 20.509], [3.141, 3.56, 16.177], [4.982, 0.233, 18.774], [7.086, 1.941, 22.095], [5.943, 8.758, 18.388], [3.119, 7.484, 16.818], [8.624, 5.414, 18.252], [3.402, 0.343, 17.179], [8.94, 0.241, 17.087], [4.42, 3.694, 20.997], [5.97, 2.137, 18.359], [2.983, 7.193, 22.519], [5.834, 8.941, 20.511], [1.954, 3.682, 17.82], [9.672, 0.194, 20.992], [7.086, 5.443, 22.095], [3.306, 8.943, 20.704], [0.543, 3.695, 22.463], [4.421, 7.195, 20.994], [5.793, 0.194, 22.467], [0.542, 0.193, 22.465], [9.974, 0.092, 18.781], [0.677, 2.262, 18.333], [8.948, 5.14, 13.972], [9.671, 7.194, 20.992], [7.308, 3.352, 15.335], [5.606, 6.323, 11.09], [4.638, 2.107, 16.922], [9.105, 1.625, 9.284], [0.939, 2.091, 15.071], [0.158, 6.513, 11.748], [1.78, 5.475, 18.993], [4.143, 1.307, 13.562], [3.625, 7.448, 13.188], [2.672, 1.536, 15.632], [0.958, 9.837, 13.128], [10.26, 1.785, 16.616], [1.967, 9.344, 16.847]]}, "structure_after_r2SCAN": {"cell_angstrom": [10.5, 10.5, 28.0], "elements": "O O O O Si O O Si O O O Si O O Si O O Si O O O O O O O O O O Si O Si O Si O O Si O Si O O O O Si O Si O O Si O O Si Si Si O O Si O O O O O Si Si O Si Si O Si Si Si O O O O O O O O O O O Hf Hf O Hf Hf O O O O O O O O O O O O O Hf O Hf O Hf O O O Hf O O O O Hf O O O O O Hf O Hf O Hf Hf Hf Hf Hf Hf Hf Hf O O O Hf Hf O O Hf O O O Hf O Hf Sr Li O Li Li Li Li Sr Li O O O O", "tags": "1011110101001111001100110100100110001000100101010101011100000001010010011121111122212121112221212222221212111222111122121121111121221222222211121111111111111", "positions_angstrom": [[1.139, 2.045, 9.952], [8.316, 8.392, 5.658], [6.584, 5.056, 13.511], [2.495, 3.886, 10.94], [1.496, 2.682, 11.424], [7.914, 4.074, 11.705], [6.318, 6.711, 5.479], [4.056, 3.656, 10.543], [1.421, 1.264, 5.733], [4.994, 3.513, 11.866], [6.534, 1.057, 6.158], [5.37, 5.598, 6.171], [4.736, 8.289, 11.599], [4.418, 4.991, 9.679], [8.349, 8.399, 11.58], [2.199, 1.795, 12.504], [9.181, 1.003, 5.799], [1.27, 0.757, 9.03], [7.811, 9.7, 12.389], [8.517, 1.514, 11.195], [0.269, 9.429, 5.934], [5.67, 9.144, 5.966], [7.68, 6.983, 12.118], [3.481, 7.509, 9.295], [2.613, 5.385, 7.774], [4.585, 3.653, 14.4], [7.86, 4.992, 8.335], [8.038, 2.604, 7.516], [5.016, 4.584, 13.162], [3.978, 0.631, 5.934], [2.709, 4.539, 6.39], [9.445, 5.887, 10.447], [3.562, 8.536, 10.594], [3.137, 3.019, 6.687], [5.168, 0.045, 8.231], [8.206, 8.943, 8.558], [0.832, 10.07, 10.057], [0.126, 0.5, 6.316], [1.202, 4.577, 5.797], [2.591, 0.856, 8.103], [0.011, 3.165, 11.995], [9.595, 8.329, 7.979], [6.825, 8.054, 6.24], [2.104, 8.266, 11.315], [2.78, 1.459, 6.602], [4.337, 2.224, 9.744], [8.992, 4.563, 5.996], [7.95, 5.415, 12.657], [10.44, 6.802, 6.005], [6.082, 0.575, 10.79], [10.389, 5.257, 6.478], [0.831, 9.266, 11.505], [3.793, 6.082, 8.615], [9.96, 8.365, 11.475], [9.315, 3.367, 9.672], [7.262, 0.702, 11.969], [3.939, 5.173, 5.502], [8.042, 10.459, 7.992], [7.034, 8.044, 7.869], [0.086, 0.824, 7.929], [4.993, 6.322, 7.571], [9.786, 8.22, 6.364], [7.77, 4.099, 6.986], [7.897, 8.8, 10.085], [9.235, 4.966, 9.205], [4.83, 0.65, 9.735], [6.305, 4.276, 6.327], [5.329, 0.082, 6.608], [9.076, 3.07, 11.244], [7.97, 1.132, 6.881], [10.423, 5.112, 8.113], [3.631, 10.149, 10.212], [3.966, 5.536, 16.485], [9.638, 3.759, 18.547], [5.743, 7.243, 22.096], [9.66, 7.161, 18.466], [4.594, 3.705, 18.572], [4.239, 5.855, 12.705], [4.573, 9.035, 16.585], [2.005, 7.399, 18.327], [8.506, 1.992, 20.333], [1.786, 8.988, 21.722], [4.372, 0.24, 20.622], [10.038, 9.22, 15.952], [9.62, 3.742, 20.622], [5.39, 5.457, 17.978], [5.784, 5.486, 20.14], [6.799, 1.466, 13.272], [7.531, 9.45, 17.244], [6.95, 6.785, 17.806], [8.185, 7.238, 22.148], [2.933, 0.239, 22.146], [3.257, 5.49, 20.334], [7.418, 1.602, 16.814], [0.492, 7.241, 22.094], [1.636, 4.136, 14.724], [5.743, 3.739, 22.097], [0.535, 8.988, 20.137], [2.934, 3.739, 22.15], [1.785, 5.489, 21.722], [8.184, 0.239, 22.146], [7.038, 8.988, 21.723], [2.974, 8.075, 14.636], [1.786, 1.987, 21.722], [9.282, 5.185, 16.157], [0.534, 5.49, 20.136], [2.088, 0.979, 18.145], [0.508, 8.579, 17.906], [4.523, 7.246, 18.48], [3.256, 1.991, 20.333], [8.508, 8.989, 20.333], [8.505, 5.49, 20.332], [0.283, 5.57, 14.86], [6.932, 4.153, 17.517], [0.507, 7.065, 13.551], [1.045, 6.974, 16.09], [8.184, 3.741, 22.149], [5.784, 1.981, 20.14], [1.074, 8.639, 14.633], [0.533, 1.98, 20.138], [3.134, 3.564, 15.94], [4.951, 0.275, 18.438], [7.036, 1.988, 21.724], [5.949, 8.784, 18.024], [3.154, 7.499, 16.632], [8.593, 5.468, 17.918], [3.379, 0.372, 16.891], [8.926, 0.232, 16.705], [4.371, 3.741, 20.626], [5.948, 2.17, 18.013], [2.934, 7.239, 22.147], [5.784, 8.987, 20.139], [1.834, 3.746, 17.494], [9.622, 0.24, 20.621], [7.036, 5.489, 21.724], [3.256, 8.989, 20.332], [0.493, 3.741, 22.092], [4.372, 7.241, 20.623], [5.744, 0.24, 22.095], [0.492, 0.24, 22.094], [9.906, 0.167, 18.41], [0.574, 2.286, 17.933], [9.194, 5.16, 13.593], [9.622, 7.24, 20.62], [7.746, 3.316, 15.15], [5.532, 6.722, 11.623], [4.641, 2.094, 16.566], [9.066, 1.576, 9.202], [1.137, 2.023, 14.349], [0.202, 6.518, 11.684], [1.703, 5.481, 18.632], [4.307, 1.343, 13.463], [3.706, 7.514, 13.085], [2.654, 1.538, 15.359], [0.885, 9.889, 12.982], [10.167, 1.846, 16.169], [1.978, 9.343, 16.588]]}, "run_times": ["melt and quench of 2 cells with the learned potential PET-MAD, 64 runs (157 atoms): 3,216 to 5,076 s each on 4 vCPUs (AMD EPYC).", "r²SCAN relaxation, 128 runs (157 atoms): 80 to 782 s each on 16 vCPUs (AMD EPYC, Intel Xeon).", "HSE06 single point, 4 runs (157 atoms): 375 to 654 s each on 16 vCPUs (AMD EPYC)."]}